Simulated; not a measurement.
{"formula": "YCoRhSi2", "space_group": "I-4m2", "property": "electric field gradients and quadrupole couplings", "method": {"name": "r²SCAN", "program": "dft", "known_error": "In our tests on 74 crystals, 83 quadrupole couplings of various elements lay typically 10% from the measured ones, and within 25% four times in five, though small ones can be far off."}, "notes": ["The gradients are for atoms at rest. Vzz is the tensor's principal value of largest size. A coupling is the size of eQVzz/h, for the isotope's tabulated quadrupole moment Q (Stone, IAEA, INDC(NDS)-0833, 2021).", "The remaining notes are on the crystal's structure and ground state.", "r²SCAN puts the magnetic metals Cr, Fe and Co too low in energy beside many of their compounds, so one that has been made can seem unstable, most of all where that element is among its competing phases."], "caution": "Some of these results are doubtful; see the notes after them.", "values": {"sites": {"Y": {"Vzz_1e21_V_per_m2": -2.7, "asymmetry": 0.0}, "Co": {"Vzz_1e21_V_per_m2": -3.28, "asymmetry": 0.0, "Vzz_axis": "along c", "isotope": "59Co", "quadrupole_coupling_size_MHz": 33.3, "highest_NQR_line_MHz": 7.14}, "Rh": {"Vzz_1e21_V_per_m2": -2.24, "asymmetry": 0.0}, "Si": {"Vzz_1e21_V_per_m2": 1.42, "asymmetry": 0.4}}}, "structure": {"cell": {"a": 3.947, "c": 9.887}, "sites": [["Y", "2a", 0, 0, 0], ["Co", "2c", 0, 0.5, 0.25], ["Rh", "2d", 0, 0.5, 0.75], ["Si", "4e", 0, 0, 0.3749]], "relaxed_in": "r²SCAN", "starting_structure": "a calculated one from the Open Quantum Materials Database"}, "ground_state": {"method": "r²SCAN", "program": "dft", "energy_above_hull_meV_per_atom": 21, "magnetic_order": "none"}, "notes_on_the_results": {"notes": ["By Löwdin's projections, Co's d orbitals hold 7.99 electrons, and dxy + dx²−y² − (dxz + dyz)/2 − dz² is −0.15, with z along the axis of Vzz. These counts move charge from anions to cations, so they compare only between sites with like neighbours, and to about 0.03 electron. A positive imbalance makes Vzz more positive, but uneven p orbitals, which aren't counted, often outweigh it.", "At Y, Rh and Si, a coarser mesh of k-points may change the gradient by up to a quarter, or by 0.04 × 10²¹ V/m² where it is small."]}, "run_times": {"this_property": ["r²SCAN single point with electric field gradients, 2 runs (5 atoms): 26 s (3,087 k-points) and 41 s (5,400 k-points) on 4 vCPUs (AMD EPYC).", "r²SCAN single point (5 atoms, 1,176 k-points): 15 s on 4 vCPUs (AMD EPYC).", "Together these used 5.5 vCPU-minutes."]}}